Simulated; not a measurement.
{"formula": "C20H16N6O8S2", "space_group": "P-1", "property": "effective masses", "method": {"name": "r²SCAN+rVV10 without spin–orbit coupling or phonons, as the bare bands' conductivity masses, averaged over each edge's carriers at 300 K", "program": "The DFT code and BoltzTraP2 26.3.1"}, "notes": ["A carrier's mass is the harmonic mean over directions.", "The distance to the next band is the least at one k-point, among the states within 0.1 eV of the edge.", "A density-of-states mass gives the effective density of states at 300 K, and can lie under the conductivity mass where a band isn't parabolic.", "Values are capped at 50 mₑ. A heavier mass is only rough, and the interpolation's noise can make it far too light.", "Coordinates of k are in the reciprocal axes of the conventional cell."], "caution": "The crystal's structure or ground state is in some doubt; see the notes after the results.", "values": {"electron_mass_mₑ": 30, "electron_masses_by_direction_mₑ": {"at 9° from [111]": 18, "at 24° from [1−10]": 36, "at 15° from [11−1]": "over 50"}, "electron_density_of_states_mass_mₑ": 14, "effective_density_of_conduction_states_at_300_K_per_cm3": 1.4e+21, "conduction_bottom_at": "near k = (−0.15, 0.15, 0.17)", "distance_to_the_next_conduction_band_eV": 0.1, "hole_mass_mₑ": 4.9, "hole_masses_by_direction_mₑ": {"along a": 1.7, "at 17° from the normal to the ac plane": "over 50", "normal to the ab plane": "over 50"}, "hole_density_of_states_mass_mₑ": 6.9, "effective_density_of_valence_states_at_300_K_per_cm3": 4.5e+20, "valence_top_at": "zone-boundary point k = (0, 0, 0.5)", "distance_to_the_next_valence_band_eV": 0.7}, "structure": {"cell": {"a": 6.44, "b": 7.251, "c": 12.274, "alpha": 74.91, "beta": 89.64, "gamma": 67.19}, "sites": [["C", "2i", 0.0011, 0.2223, 0.1979], ["C", "2i", 0.0374, 0.7287, 0.6077], ["C", "2i", 0.1184, 0.777, 0.6964], ["C", "2i", 0.1457, 0.7322, 0.5098], ["C", "2i", 0.3104, 0.8223, 0.6862], ["C", "2i", 0.3106, 0.239, 0.9238], ["C", "2i", 0.3411, 0.771, 0.4994], ["C", "2i", 0.4224, 0.8157, 0.5893], ["C", "2i", 0.413, 0.603, 0.1266], ["C", "2i", 0.4845, 0.437, 0.9666], ["H", "2i", 0.0833, 0.1425, 1.0079], ["H", "2i", 0.1064, 0.3133, 0.3833], ["H", "2i", 0.1597, 0.0556, 0.886], ["H", "2i", 0.2505, 0.3353, 0.0714], ["H", "2i", 0.2897, 0.5499, 0.1678], ["H", "2i", 0.374, 0.8603, 0.7552], ["H", "2i", 0.4237, 0.7696, 0.4224], ["H", "2i", 0.4286, 0.1496, 0.4173], ["O", "2i", 0.0535, 0.8549, 0.8721], ["O", "2i", 0.1448, 0.2987, 0.5823], ["O", "2i", 0.147, 0.3004, 0.1872], ["O", "2i", 0.154, 0.6808, 0.3316], ["N", "2i", 0.0459, 0.7012, 0.4136], ["N", "2i", 0.1744, 0.1405, 0.9376], ["N", "2i", 0.3315, 0.3449, 0.9948], ["S", "2i", 0.4873, 0.2476, 0.8173]], "relaxed_in": "r²SCAN+rVV10", "starting_structure": "a measured one from the Crystallography Open Database"}, "ground_state": {"method": "r²SCAN+rVV10", "program": "dft", "energy_above_hull_meV_per_atom": 316, "magnetic_order": "none"}, "notes_on_the_results": {"notes": ["Electrons, whose edge lies at a point near k = (−0.15, 0.15, 0.17): 17.9 mₑ at 9° from [111], 36.0 at 24° from [1−10] and 63 at 15° from [11−1], with a harmonic mean of 30.1. Their density-of-states mass, with all bands and valleys, is 14.4 mₑ. At the edge's own wavevector, the next band lies 0.17 eV higher. Among the states within 0.1 eV of the edge, that vertical distance falls to about 0.10 eV.", "Holes, whose edge lies at the zone-boundary point k = (0, 0, 0.5): 1.69 mₑ along a, 53 at 17° from the normal to the ac plane and 690 normal to the ab plane, with a harmonic mean of 4.89. Their density-of-states mass, with all bands and valleys, is 6.88 mₑ. At the edge's own wavevector, the next band lies 0.96 eV lower. Among the states within 0.1 eV of the edge, that vertical distance falls to about 0.70 eV.", "The remaining notes are on the crystal's structure and ground state.", "Its volume ends 7% smaller than in the measured structure from which it began. The calculation leaves out thermal and zero-point expansion.", "In our tests on crystals of molecules, so narrow a gap in r²SCAN+rVV10 was typically 25 to 40% narrower than HSE06's, which may itself be too narrow."], "on_the_method": {"known_error": "We have no test on crystals of molecules or on bands as narrow as its electrons' and holes', whose masses depend strongly on the functional, and whose real carriers often hop as small polarons."}}, "run_times": {"this_property": ["r²SCAN+rVV10 single point with band energies, 5 runs (52 atoms, 18 k-points): from 12 s (bands at 62 k-points) to 47 s (bands at 320 k-points) on 16 vCPUs, summing to 2.2 min.", "BoltzTraP2, band interpolation and Boltzmann transport (52 atoms, 3 bands, 276 irreducible k-points): 3 s on 4 vCPUs (AMD EPYC).", "Together these used 36 vCPU-minutes."]}}